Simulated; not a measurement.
{"formula": "CuGaTe2", "space_group": "I-42d", "property": "point defect", "of": {"defect": "Ni on Cu's site"}, "method": {"name": "HSE06 supercell at one k-point, with the atoms held where r²SCAN+rVV10 left them after a search in PBEsol, and corrected for its size", "program": "VASP 6.6.1, with our DFT code for the band gap and the permittivities, and pydefect 0.10.1 for the correction", "known_error": "Twelve levels of V to Ni in five semiconductors, none an oxide or halide, lay 0.2 eV too near the valence band on average and up to 0.75."}, "notes": ["Charges from +3 to −1 were calculated, in a supercell of 48 atoms whose images lie 11.2 Å apart. There, at one mean-value k-point, away from Γ, VASP relaxed 20 defect structures with PBEsol, and then, with r²SCAN+rVV10, the best at each charge that the defect held. A relaxation stops, often at its first step in the second functional, once it is predicted to gain under 4 meV more in the first or 8 meV in the second, and that gain is counted. One that runs out of steps may have up to 50 meV left. The size correction (after Kumagai and Oba) uses a static permittivity of 13.0 to 13.7 by axis.", "Where Ni has a partly filled d or f shell, its levels are less sure, since its structures and spins are r²SCAN's, and a hybrid too can misplace such a shell.", "Only the nearest neighbours are listed, so longer bonds may be left out.", "The remaining notes are on the crystal's structure and ground state.", "r²SCAN+rVV10 puts Cu's and Ag's filled d levels too high, so such a compound's gap is typically 0.6 to 1.1 eV too narrow, and can close.", "With spin–orbit coupling a gap in r²SCAN+rVV10 is usually too narrow, so it needn't be nearer the real one than the gap without."], "caution": "Some of these results are doubtful; see the notes after them.", "structure": {"cell": {"a": 5.998, "c": 11.964}, "sites": [["Cu", "4a", 0, 0, 0], ["Ga", "4b", 0, 0, 0.5], ["Te", "8d", 0.2383, 0.25, 0.125]], "relaxed_in": "r²SCAN+rVV10", "starting_structure": "a calculated one from the Materials Project"}, "values": {"host_band_gap_eV": 1.39, "stable_charges": [0, -1], "transition_levels": [{"charges": "0/-1", "above_valence_band_eV": 1.35, "below_conduction_band_eV": 0.04}]}, "ground_state": {"method": "r²SCAN+rVV10", "program": "our DFT code", "energy_above_hull_meV_per_atom": 0, "magnetic_order": "none"}, "notes_on_the_results": {"notes": ["VASP then ran HSE06 on three of the defect's structures and on the perfect cell, with the atoms held. Those are the states that were stable in r²SCAN or might become so, and the hybrid hasn't tested any other charge. The valence-band top is the perfect cell's highest level, moved by r²SCAN's step from its k-point to the true top, and the gap of 1.4 eV is HSE06's by our DFT code. These values leave out spin–orbit coupling, which narrows the ground state's gap by 0.19 eV.", "As the Fermi level rises through the gap, the defect's charge goes from 0 to −1. (0/−1) lies 1.35 eV above the valence-band top and 0.04 eV below the conduction-band bottom. No positive state was found to be stable in the gap (though the crossing (+1/0) lies only 0.04 eV inside the valence band).", "Counting from the valence-band top, the study from r²SCAN+rVV10's energies, in the same gap, has (+1/0) at 0.29 eV; (0/−1) at 0.80 eV.", "At a charge of 0, with one unpaired electron and 93% of the atoms' spin on one Ni, it has 4 Te at 2.51 Å, where Cu had 4 Te at 2.55 Å. At a charge of −1, it has 4 Te at 2.46 Å, where Cu had 4 Te at 2.55 Å.", "The level (0/−1) lies so near the conduction-band bottom that the charge −1 may not be stable.", "The remaining notes are on the crystal's structure and ground state.", "Learned potentials relaxed some other structures of this formula and put them higher, and DFT didn't calculate them, so one may still be lower."]}, "run_times": {"this_property": ["Our DFT code, r²SCAN single point, 2 runs (8 atoms): 7 s (75 k-points) and 12 s (200 k-points) on 4 vCPUs (AMD EPYC).", "Our DFT code, r²SCAN single point with band energies, 3 runs (8 atoms): from 9 s (147 k-points, bands at 3 k-points) to 21 s (147 k-points, bands at 70 k-points) on 4 vCPUs (AMD EPYC), summing to 39 s.", "Our DFT code, HSE06 single point with band energies (8 atoms, 75 k-points, bands at 2 k-points): 49 s on 16 vCPUs (AMD EPYC).", "Our DFT code, r²SCAN DFPT Γ-point phonons, permittivity and Born charges with their ground state (8 atoms, 147 k-points, further k-points of its own for the field's response): 54 s on 16 vCPUs (AMD EPYC).", "pydefect, finite-size charge corrections, 22 runs: 2 to 3 s each on 4 vCPUs, summing to 53 s.", "Its runs, timed or not, include those on the perfect crystal, and the semilocal search for the defect's structures."]}}